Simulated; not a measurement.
{"formula": "Hg2CdZnS4", "space_group": "I-42m", "property": "elastic stiffness", "method": {"name": "r²SCAN, from the stresses under strains of about 1% with the atoms relaxed, at 0 K", "program": "dft", "known_error": "In our tests of r²SCAN on semiconductors and insulators without moments, the bulk modulus was typically 6% from the measured one (167 crystals), and the shear modulus 4%, mostly too high (57)."}, "notes": ["The constants are the independent ones, in Voigt's notation, with x along a and y in the plane of a and b.", "The first three moduli are a polycrystal's, as Hill's means of Reuss's and Voigt's bounds, and they give the sound speeds and the Debye temperature. The hydrostatic bulk modulus is a single crystal's, in the limit of zero pressure. The minimum conductivity is Cahill's estimate of what vibrations alone would carry in the same solid fully disordered, at high temperature, and isn't the crystal's.", "An elastically stable crystal can still have unstable vibrations.", "The values leave out spin–orbit coupling."], "caution": "The crystal's structure or ground state is in some doubt; see the notes after the results.", "values": {"bulk_modulus_GPa": 63.5, "shear_modulus_GPa": 18.9, "young_modulus_GPa": 51.6, "poisson_ratio": 0.36, "elastically_stable": true, "elastic_constants_GPa": {"C11": 78.6, "C12": 56.5, "C13": 56.3, "C33": 76.6, "C44": 27.1, "C66": 28.4}, "density_g_per_cm3": 6.1, "hydrostatic_bulk_modulus_GPa": 63.5, "bulk_modulus_bounds_GPa": [63.5, 63.5], "shear_modulus_bounds_GPa": [17.0, 20.8], "universal_anisotropy_index": 1.1, "bulk_over_shear_modulus": 3.36, "young_moduli_along_x_y_z_GPa": [31.1, 31.1, 29.7], "linear_compressibilities_along_x_y_z_per_TPa": [5.06, 5.06, 5.61], "longitudinal_sound_speed_km_per_s": 3.81, "transverse_sound_speed_km_per_s": 1.76, "mean_sound_speed_km_per_s": 1.98, "debye_temperature_K": 205, "minimum_lattice_thermal_conductivity_W_per_m_K": 0.49}, "structure": {"cell": {"a": 5.783, "c": 11.514}, "sites": [["Hg", "4d", 0, 0.5, 0.25], ["Cd", "2a", 0, 0, 0], ["Zn", "2b", 0, 0, 0.5], ["S", "8i", 0.2349, 0.2349, 0.3835]], "relaxed_in": "r²SCAN", "starting_structure": "a calculated one from the Alexandria database"}, "ground_state": {"method": "r²SCAN", "program": "dft", "energy_above_hull_meV_per_atom": 24, "magnetic_order": "none"}, "notes_on_the_results": {"notes": ["The remaining notes are on the crystal's structure and ground state.", "Without spin–orbit coupling, a narrow gap in r²SCAN of a compound of Sb, Te, Hg or Tl can be too wide as well as too narrow."]}, "run_times": {"this_property": ["r²SCAN relaxation in a fixed cell for the elastic constants, 4 runs (8 atoms, 245 k-points, 5 steps): 16 to 23 s each on 16 vCPUs (AMD EPYC), summing to 79 s.", "r²SCAN relaxation in a fixed cell for the elastic constants (8 atoms, 245 k-points, 1 step): 13 s on 4 vCPUs (AMD EPYC).", "Together these used 22 vCPU-minutes."]}}